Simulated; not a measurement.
{"formula": "TiO", "space_group": "Pm", "property": "relaxed structure and formation energy", "method": {"name": "r²SCAN+U (U = 1.4 eV on Ti)", "program": "dft", "known_error": "On oxides and halides with a U in our tests, it missed measured formation enthalpies by 0.03 eV per atom and volumes by 1% on average. Its competing phases and elements may have used any of our builds. Put on one zero, their energies agreed within 0.13 meV per atom in nine of ten, but about one magnetic run in fifty ended in another state."}, "notes": ["A learned potential took the relaxation's first steps, and DFT finished it. No distortion of lower symmetry was looked for, except any that an order of spins or orbitals brings, so the crystal may be unstable against one.", "The hull is built from a list of measured and predicted phases of these elements, in the same method. Most of those were relaxed by a learned potential and then loosely by DFT, which in a few left the potential's cell as it was.", "The energies of the metals with a U, and of O₂, F₂ and Cl₂, each have a shift that is fitted to measured formation enthalpies.", "A label such as Ti1 counts that element's sites, in the structure's order.", "The formation energy is relative to Ti's fitted energy and O₂'s fitted energy.", "r²SCAN+U can choose the wrong magnetic order, or give one to a crystal that really has none.", "A U can give moments to a compound with one d electron that really has none, as it does the metal SrVO₃, and VO₂, whose ions really pair."], "caution": "Some of these results are doubtful; see the notes after them.", "structure": {"cell": {"a": 7.704, "b": 2.882, "c": 8.75, "beta": 100.6}, "sites": [["Ti", "1a", 0, 0, 0], ["Ti", "1a", -0.0007, 0, 0.6761], ["Ti", "1a", 0.3304, 0, 0.2215], ["Ti", "1a", 0.3325, 0, 0.5607], ["Ti", "1a", 0.6678, 0, 0.1179], ["Ti", "1a", 0.6684, 0, 0.7799], ["Ti", "1b", 0.0145, 0.5, 0.3391], ["Ti", "1b", 0.3368, 0.5, 0.8925], ["Ti", "1b", 0.6558, 0.5, 0.4513], ["O", "1b", 0.0802, 0.5, 0.8517], ["O", "1b", 0.1285, 0.5, 0.1582], ["O", "1b", 0.1278, 0.5, 0.5595], ["O", "1b", 0.3976, 0.5, 0.4033], ["O", "1b", 0.463, 0.5, 0.1067], ["O", "1b", 0.4665, 0.5, 0.7199], ["O", "1b", 0.765, 0.5, 0.2704], ["O", "1b", 0.774, 0.5, 0.9676], ["O", "1b", 0.7951, 0.5, 0.6606]], "relaxed_in": "r²SCAN+U (U = 1.4 eV on Ti)", "before_relaxation": {"source": "a calculated one from the Open Quantum Materials Database", "space_group": "Pm", "cell": {"a": 7.677, "b": 2.848, "c": 8.714, "beta": 100.59}, "sites": [["Ti", "1a", 0, 0, 0], ["Ti", "1a", 0.0018, 0, 0.6796], ["Ti", "1a", 0.3303, 0, 0.2229], ["Ti", "1a", 0.3342, 0, 0.5623], ["Ti", "1a", 0.6669, 0, 0.1169], ["Ti", "1a", 0.6722, 0, 0.7815], ["Ti", "1b", 0.0157, 0.5, 0.3417], ["Ti", "1b", 0.3386, 0.5, 0.8917], ["Ti", "1b", 0.6564, 0.5, 0.4519], ["O", "1b", 0.0795, 0.5, 0.8541], ["O", "1b", 0.1294, 0.5, 0.1582], ["O", "1b", 0.132, 0.5, 0.5632], ["O", "1b", 0.3955, 0.5, 0.4032], ["O", "1b", 0.462, 0.5, 0.1089], ["O", "1b", 0.4705, 0.5, 0.7179], ["O", "1b", 0.7648, 0.5, 0.2689], ["O", "1b", 0.7763, 0.5, 0.9668], ["O", "1b", 0.7974, 0.5, 0.6622]]}}, "values": {"formation_energy_eV_per_atom": -2.557, "energy_above_hull_meV_per_atom": 64, "band_gap_eV": 0.0, "states_at_fermi_level_per_eV_per_atom": 0.08, "unenhanced_sommerfeld_coefficient_mJ_per_K2_per_mol_of_atoms": 0.18, "density_g_per_cm3": 5.0, "volume_Å3_per_atom": 10.61, "magnetic_order": "antiferromagnetic", "kind_of_order_is_decided_in_this_method": true, "net_moment_μB_per_formula_unit": 0.0, "dimensions_of_bonding": 3, "is_polar": true, "nearest_neighbours_Å": {"Ti–O": 1.91}, "neighbours": {"Ti1 and Ti6": "6 O at 2.11 to 2.24 Å and 6 Ti at 2.83 to 2.96 Å [TiO₆ trigonal prism]", "Ti2, Ti3, Ti4 and Ti5": "6 O at 2.01 to 2.21 Å and 5 Ti at 2.83 to 2.96 Å [TiO₆ trigonal prism]", "Ti7, Ti8 and Ti9": "3 O at 1.91 to 1.96 Å and 2 Ti at 2.88 Å [TiO₃ trigonal plane]", "O1, O2, O3, O4, O5, O6 and O9": "5 Ti at 1.94 to 2.14 Å", "O7": "4 Ti (1 at 1.91, 1 at 1.92 and 2 at 2.01 Å)", "O8": "6 Ti (2 at 2.21, 2 at 2.22 and 2 at 2.24 Å)"}, "lowest_mixture_of_other_formulas": [{"formula": "Ti2O3", "space_group": "Immm", "share_of_atoms": 0.833, "formation_energy_eV_per_atom": -3.146, "structure_is_from": "OQMD"}, {"formula": "Ti", "share_of_atoms": 0.167}], "energy_above_that_mixture_meV_per_atom": 64}, "measured": ["Measured on TiO (phase not stated): density 4.888 g/cm³ (298 K).", "Measured on TiO (NaCl structure, Fm-3m): density 4.93 g/cm³ (about 16% of lattice sites vacant).", "Measured on TiO (phase not stated): density 4.88 g/cm³.", "Measured on TiO (phase not stated): formation enthalpy -519.7 kJ/mol (298 K).", "Measured on TiO (phase not stated): formation enthalpy -518.4 kJ/mol (298 K).", "Measured on TiO (phase not stated): formation enthalpy -2.693 eV/atom (298 K).", "Measured on TiO (Fm-3m): volume 9.89 Å³/atom (diffraction)."], "notes_on_the_results": {"notes": ["The states at the Fermi level are averaged over about 0.1 eV. Its bands overlap so little that this average may be what gives it most of them, so they and the Sommerfeld coefficient are only rough.", "Through its 3 to 6 O, each Ti shares faces with 0 to 2 Ti, edges with 0 to 4 Ti, and corners with 11 to 12 Ti (Ti–O–Ti 101 to 153°).", "Another structure of this formula, one from the Materials Project in space group P-62m, lies 51 meV per atom below the crystal. That structure has a formation energy of −2.609 eV per atom and 10.5 Å³ per atom, and is listed with 6 atoms in its primitive cell. On its own mesh of k-points, that structure's gap is zero in r²SCAN+U (a full calculation may find another magnetic order, and a gap that differs by about 1 eV). The Materials Project or the COD lists a sample in that space group.", "The lowest calculated mixture of competing phases rests on the fitted energy of Ti, with which that metal's compounds are usually off by 0.1 eV for each of its atoms, and seldom by over 0.3. Alloys and other metal-rich compounds of Ti are left out in r²SCAN+U, and one of them might lower the mixture.", "Occupations of the d shells' natural orbitals, out of 1 for each spin, with U = 1.4 eV on Ti: Ti1, majority 0.70, 0.51, 0.32, 0.15, 0.14 and minority 0.22, 0.20, 0.18, 0.14, 0.13; Ti2, majority 0.59, 0.46, 0.33, 0.17, 0.15 and minority 0.26, 0.23, 0.20, 0.16, 0.14; Ti3, majority 0.67, 0.44, 0.39, 0.16, 0.15 and minority 0.22, 0.21, 0.20, 0.15, 0.14; Ti4, majority 0.65, 0.48, 0.37, 0.16, 0.15 and minority 0.22, 0.20, 0.19, 0.15, 0.14. Other sites are left out.", "The electrons with a U may settle in several states, and this is the lowest that a search found in this cell.", "It has no gap, as the valence and conduction bands overlap, by at least 0.11 eV.", "The crystal comes out as a metal with its U, which suits insulators: a U favours moments, and an order of charges or orbitals that would open a gap can be missed."]}, "run_times": {"relaxation_and_ground_state": ["The learned potential PET-MAD, first guess at the structure, which DFT may not use (18 atoms): 14 s on 4 vCPUs (AMD EPYC).", "r²SCAN+U single point, 10 runs (18 atoms): from 32 s (100 k-points, light settings) to 2.1 min (48 k-points, spin-polarised) on 4 vCPUs (Intel Xeon), summing to 12 min.", "r²SCAN+U single point, 20 runs: from 12 s (18 atoms, 100 k-points, spin-polarised, light settings) to 3.7 min (36 atoms, 240 k-points, spin-polarised) on 16 vCPUs, summing to 12 min.", "r²SCAN+U relaxation, 4 runs: from 27 s (18 atoms, 210 k-points, 5 steps) to 4.3 min (36 atoms, 120 k-points, spin-polarised, 6 steps) on 16 vCPUs (Intel Xeon), summing to 9.4 min.", "r²SCAN+U single point, 2 runs (36 atoms, spin-polarised, light settings): 5.5 min (60 k-points) and 8.6 min (54 k-points) on 16 vCPUs (Intel Xeon).", "r²SCAN+U search for the lowest filling of the orbitals, 2 runs (spin-polarised, light settings): 94 s (36 atoms, 8 k-points) and 10 min (18 atoms, 18 k-points) on 4 vCPUs (Intel Xeon).", "r²SCAN+U single point with band energies, 3 runs (36 atoms, 240 k-points, spin-polarised): from 3.6 min (bands at 191 k-points) to 4.8 min (bands at 25 k-points) on 16 vCPUs, summing to 13 min.", "Together these used 15 vCPU-hours."]}}